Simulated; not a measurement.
{"formula": "Y2Cu5Al5", "space_group": "Pmmm", "property": "orbital make-up of the electronic states", "method": {"name": "r²SCAN, with Löwdin's projections of the states", "program": "our DFT code", "known_error": "In our tests on 61 crystals, our DFT code and VASP agreed within 0.05 eV on a centre and 1 point on a share nine times in ten, but another choice of orbitals often changes a share by 10 to 60% of itself, and typically moves a centre by 0.1 eV, or by 0.3 for an early metal's d and 0.7 for a metal's p."}, "notes": ["Our DFT code projects the states on free atoms' orbitals, made orthogonal by Löwdin's method, and our own script averages over energy, so counts and shares are approximate.", "A shell's centre is the mean energy of the middle 80% of its filled states, over all its element's atoms, and its marks are the means around their 10% and 90% points. Its count includes its share of the bonds, so a formally empty shell has one too.", "Energies are from the Fermi level, and states are counted down to −12 eV, or −17 for Y 4d and Al 3p. A shell may have gaps between its marks, so its centre is a mean and needn't be a level. Weight in a distant band can pull a mark far out, and the centre too.", "Densities of states are of both spins, and are converged to about 5%, except beside narrow peaks and in dips. Those at the Fermi level are averaged over about 0.1 eV, so beside a steep edge they take in its tail.", "The rest of the states lies in shells that aren't named, such as most elements' outer s, or in no orbital, as between the atoms. Most metals' empty p shells aren't projected on, so their neighbours' counts and shares take in part of that weight.", "The d shell of Y is wide enough to take in part of the neighbours' states, so its weight in the filled states and at the Fermi level can be too high."], "structure": {"cell": {"a": 4.069, "b": 5.271, "c": 8.977}, "sites": [["Y", "1a", 0, 0, 0], ["Y", "1g", 0, 0.5, 0.5], ["Cu", "1d", 0.5, 0, 0.5], ["Cu", "2q", 0, 0, 0.3373], ["Cu", "2r", 0, 0.5, 0.1674], ["Al", "1f", 0.5, 0.5, 0], ["Al", "4v", 0.5, 0.249, 0.2607]], "relaxed_in": "r²SCAN", "starting_structure": "a calculated one from the Alexandria database"}, "values": {"filled_shells": {"Y 4d": {"electrons_per_atom": 2.2, "centre_eV": -2.32, "lower_mark_eV": -6.1, "upper_mark_eV": -0.4}, "Cu 3d": {"electrons_per_atom": 9.7, "centre_eV": -3.64, "lower_mark_eV": -4.5, "upper_mark_eV": -2.6}, "Al 3p": {"electrons_per_atom": 2.6, "centre_eV": -3.4, "lower_mark_eV": -7.3, "upper_mark_eV": -0.7}}, "states_at_the_fermi_level_per_eV_per_atom": 0.27, "mean_states_per_eV_per_atom_in_ranges_from_the_fermi_level": {"−1.5 to 0 eV": 0.44, "−0.3 to 0 eV": 0.3, "0 to 0.3 eV": 0.26, "0 to 1.5 eV": 0.28}, "shares_at_the_fermi_level_percent": {"Al 3p": 38, "Y 4d": 34, "Cu 3d": 11, "the rest": 17}, "states_at_the_fermi_level_per_eV_per_atom_of_its_element": {"Y 4d": 0.55, "Cu 3d": 0.071, "Al 3p": 0.25}}, "ground_state": {"method": "r²SCAN", "program": "our DFT code", "energy_above_hull_meV_per_atom": 0, "magnetic_order": "none"}, "notes_on_the_results": {"notes": ["Within 1.5 eV of the Fermi level the density of states, per eV and atom and averaged over about 0.1 eV, is highest (0.54) at −1.15 eV. Within 1.5 eV of the Fermi level it is lowest (0.20) at +0.35 eV."]}, "run_times": {"this_property": ["Our DFT code, r²SCAN single point with density of states (12 atoms, 252 k-points, 1,664-point k-mesh for the density of states): 22 s on 16 vCPUs (AMD EPYC)."]}}